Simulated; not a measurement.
{"material": "Fm-3m YSb(100) on P6₃/mmc NbSe₂(0001)", "family": "joints between two conductors", "design": {"substrate": "NbSe2", "film": "YSb", "fit": 1}, "method": "One abrupt interface between two stoichiometric slabs in vacuum, at 0 K, with the film strained to the substrate. Indices are on the axes of each space group's standard setting. Each crystal was relaxed beforehand in r²SCAN+rVV10 in VASP. The learned potential PET-MAD ranked its faces and endings, and with D3 chose the arrangement, and but for magnetic metals and some other magnets set the film's thinning and inner displacements and each slab's far face, which DFT holds as they are. r²SCAN+rVV10 in our DFT code (PAW, 480 eV, dipole correction) relaxed up to 6 Å on each side of the interface, and the same atoms of each slab alone, for up to three pairs of endings. The values are those of the pair with the highest work of separation less the cost of its two cuts, which is the potential's less what the bare slabs gain in DFT.", "check_against_measurements": {"summary": "The works were compared with published values for 30 pairs. The 6 pairs of solid elements, whose values rest on estimated surface energies, were 0.27 J/m² off (root mean square), but the 24 of a metal on a carbide, nitride or boride, mostly measured as liquid drops and then raised by 28% (the median by which the solid metals' calculated surface energies exceed their liquids' measured surface tensions), were 1.3 J/m² too high on average, and their differences hardly beat predicting none (1.15 against 1.26 J/m²). The work functions of 41 faces, nearly all of elements, were 0.31 eV off, and 0.11 eV too low on average. Works between other compounds, and the distance, are unchecked. About a fifth of the library was added after this comparison: most of its magnets, ordered alloys and semimetals, every crystal of over 24 atoms, and those with Pr, Nd or a noble gas.", "properties": {"work of separation": {"bar": "missed, with an error in a change of 1.18 J/m², against a bar of 0.45 and 1.44 for predicting no change", "least_change_taken_as_resolved": "1.45 J/m²"}, "contact potential": {"bar": "missed, with an error in a change of 0.41 eV, against a bar of 0.30 and 0.82 for predicting no change", "least_change_taken_as_resolved": "0.45 eV"}}}, "warnings": ["Nothing tests how far the two crystals would react in time, or whether this interface could be grown. Other faces, endings or oxygen contents can give very different values."], "caution": "Some of these results are doubtful; see the notes after them.", "substrate": {"formula": "NbSe2", "space_group": "P6_3/mmc", "lattice_lengths_A": [3.467, 3.467, 12.687], "face": "(0001)", "cells_in_the_ending": 1, "outer_planes_before_relaxing": "Se, Nb at 1.7 Å", "on_the_relaxed_bare_face": "each element's outermost atom lies at a depth of 0.0 Å for Se and 1.7 Å for Nb", "bare_work_function_eV": 5.79}, "film": {"formula": "YSb", "space_group": "Fm-3m", "lattice_lengths_A": [6.192, 6.192, 6.192], "face": "(100)", "cells_in_the_ending": 1, "outer_planes_before_relaxing": "YSb, YSb at 3.1 Å", "on_the_relaxed_bare_face": "each element's outermost atom lies at a depth of 0.0 Å for Sb and 0.2 Å for Y", "note": "The lattice lengths are the unstrained crystal's, and the bare levels the strained film's.", "bare_work_function_eV": 4.1}, "fit": "5 cells of YSb(100) on 9 of NbSe₂(0001), with [001] along [1-100], in 93.7 Å² and 94 atoms; the film is strained by +0.8% and −3.0% in the plane and +0.5% along its normal", "values": {"work_of_separation_J_per_m2": 0.72, "shortest_distance_across_A": 2.95, "contact_potential_eV": -1.69}, "standard_errors": {}, "definitions": {"work_of_separation_J_per_m2": "The energy to part the interface into two relaxed slabs, with the film still strained.", "shortest_distance_across_A": "The shortest distance between an atom of the substrate and one of the film.", "contact_potential_eV": "The film's work function less the substrate's, on the bare faces that join."}, "search": ["the learned potential PET-MAD, with D3's dispersion, relaxed 32 placings, and has a work of separation of 0.93 J/m² for this one", "NbSe₂ ends, before relaxing and in one cell of its face, in Se, Nb at 1.7 Å", "YSb ends, before relaxing and in one cell of its face, in YSb, YSb at 3.1 Å"], "other_endings": [], "bonding": "shortest distance across 2.95 Å (Y–Se, the film's atom first); contacts within 1.17 times their covalent radii and 0.7 Å of both atoms' shortest: Y–Se 11.7 per nm² at 2.95–3.49 Å", "structure": {"cell_A": [[0.0, 6.004, 0.0], [-15.6, -3.002, 0.0], [0.0, 0.0, 35.84]], "symbols": "Se Nb Se Se Nb Se Se Nb Se Se Nb Se Se Nb Se Se Nb Se Se Nb Se Se Nb Se Se Nb Se Se Nb Se Se Nb Se Se Nb Se Se Nb Se Se Nb Se Se Nb Se Se Nb Se Se Nb Se Se Nb Se Y Sb Y Sb Y Sb Y Sb Y Sb Y Sb Y Sb Y Sb Y Sb Y Sb Y Sb Y Sb Y Sb Y Sb Y Sb Y Sb Y Sb Y Sb Y Sb Y Sb", "substrate_atoms": 54, "positions_from_the_learned_potential_A": [[-13.88, 2.0, 6.98], [-13.87, 0.0, 8.65], [-13.87, 2.01, 10.29], [-12.11, 1.02, 13.24], [-13.84, 0.04, 14.88], [-12.11, 1.04, 16.57], [-10.41, 2.0, 6.98], [-10.41, 0.0, 8.65], [-10.41, 2.01, 10.29], [-8.67, 0.96, 13.24], [-10.4, -0.04, 14.89], [-8.66, 0.92, 16.55], [-12.14, -1.0, 6.98], [-12.14, 3.0, 8.65], [-12.14, -1.0, 10.29], [-10.37, 3.97, 13.24], [-12.14, 3.03, 14.88], [-10.36, 3.95, 16.56], [-6.94, 2.0, 6.98], [-6.94, 0.0, 8.65], [-6.94, 2.01, 10.29], [-5.19, 1.01, 13.22], [-6.9, -0.02, 14.87], [-5.19, 1.03, 16.51], [-8.68, -1.0, 6.98], [-8.67, 3.0, 8.65], [-8.67, -1.0, 10.29], [-6.93, 3.99, 13.23], [-8.63, 2.95, 14.89], [-6.92, 4.0, 16.58], [-3.48, 2.0, 6.98], [-3.47, 0.0, 8.65], [-3.47, 2.01, 10.29], [-1.71, 0.96, 13.24], [-3.47, -0.02, 14.87], [-1.72, 0.92, 16.55], [-5.21, -1.0, 6.98], [-5.21, 3.0, 8.65], [-5.21, -1.0, 10.29], [-3.44, 3.98, 13.23], [-5.19, 3.04, 14.87], [-3.44, 3.99, 16.58], [-0.01, 2.0, 6.98], [-0.01, 0.0, 8.65], [-0.01, 2.01, 10.29], [-13.87, -1.98, 13.24], [-15.56, 2.96, 14.89], [-13.86, -1.96, 16.56], [-1.74, 5.0, 6.98], [-1.74, 3.0, 8.65], [-1.74, 5.01, 10.29], [-0.0, 3.97, 13.25], [-1.73, 2.94, 14.89], [-0.01, 3.95, 16.57], [-2.02, 2.64, 28.59], [-2.01, -0.36, 28.86], [-2.01, -0.36, 25.68], [-2.01, 2.64, 25.6], [-2.02, 2.64, 22.55], [-2.01, -0.36, 22.54], [-2.03, -0.37, 19.24], [-2.02, 2.63, 19.56], [-8.26, 2.64, 28.59], [-8.25, -0.36, 28.86], [-8.25, -0.36, 25.68], [-8.25, 2.64, 25.6], [-8.24, 2.63, 22.55], [-8.26, -0.36, 22.54], [-8.24, -0.37, 19.24], [-8.26, 2.63, 19.56], [-5.14, -0.36, 28.59], [-5.13, 2.64, 28.86], [-5.13, 2.64, 25.68], [-5.13, -0.36, 25.6], [-5.13, -0.35, 22.55], [-5.13, 2.66, 22.53], [-5.14, 2.74, 18.88], [-5.14, -0.3, 19.54], [-14.5, 2.64, 28.59], [-14.49, -0.36, 28.86], [-14.49, -0.36, 25.68], [-14.49, 2.64, 25.6], [-14.47, 2.64, 22.55], [-14.5, -0.36, 22.53], [-14.48, -0.37, 19.07], [-14.5, 2.61, 19.55], [-11.38, -0.36, 28.59], [-11.37, 2.64, 28.86], [-11.37, 2.64, 25.68], [-11.37, -0.36, 25.6], [-11.39, -0.36, 22.55], [-11.36, 2.64, 22.53], [-11.39, 2.62, 19.07], [-11.37, -0.4, 19.55]], "relaxed_positions_A": [[-13.88, 2.0, 6.98], [-13.87, 0.0, 8.65], [-13.87, 2.01, 10.29], [-12.12, 1.0, 13.26], [-13.85, 0.01, 14.9], [-12.11, 1.02, 16.58], [-10.41, 2.0, 6.98], [-10.41, 0.0, 8.65], [-10.41, 2.01, 10.29], [-8.67, 0.97, 13.27], [-10.41, -0.03, 14.9], [-8.66, 0.93, 16.56], [-12.14, -1.0, 6.98], [-12.14, 3.0, 8.65], [-12.14, -1.0, 10.29], [-10.38, 3.97, 13.26], [-12.14, 3.01, 14.9], [-10.37, 3.95, 16.58], [-6.94, 2.0, 6.98], [-6.94, 0.0, 8.65], [-6.94, 2.01, 10.29], [-5.19, 0.99, 13.24], [-6.91, -0.03, 14.89], [-5.19, 1.01, 16.52], [-8.68, -1.0, 6.98], [-8.67, 3.0, 8.65], [-8.67, -1.0, 10.29], [-6.93, 3.98, 13.24], [-8.64, 2.97, 14.9], [-6.93, 3.99, 16.6], [-3.48, 2.0, 6.98], [-3.47, 0.0, 8.65], [-3.47, 2.01, 10.29], [-1.72, 0.97, 13.27], [-3.47, -0.03, 14.88], [-1.72, 0.93, 16.56], [-5.21, -1.0, 6.98], [-5.21, 3.0, 8.65], [-5.21, -1.0, 10.29], [-3.45, 3.97, 13.24], [-5.19, 3.02, 14.88], [-3.45, 3.98, 16.59], [-0.01, 2.0, 6.98], [-0.01, 0.0, 8.65], [-0.01, 2.01, 10.29], [-13.86, -2.0, 13.25], [-15.57, 2.97, 14.9], [-13.87, -1.98, 16.57], [-1.74, 5.0, 6.98], [-1.74, 3.0, 8.65], [-1.74, 5.01, 10.29], [0.0, 3.97, 13.26], [-1.73, 2.97, 14.9], [-0.01, 3.96, 16.58], [-2.02, 2.65, 28.63], [-2.02, -0.35, 28.9], [-2.01, -0.35, 25.72], [-2.01, 2.66, 25.63], [-2.02, 2.64, 22.59], [-2.01, -0.36, 22.54], [-2.03, -0.33, 19.29], [-2.02, 2.67, 19.59], [-8.26, 2.65, 28.63], [-8.26, -0.35, 28.9], [-8.25, -0.35, 25.72], [-8.25, 2.66, 25.63], [-8.25, 2.64, 22.59], [-8.26, -0.36, 22.54], [-8.25, -0.34, 19.27], [-8.26, 2.66, 19.59], [-5.14, -0.35, 28.63], [-5.14, 2.66, 28.9], [-5.13, 2.65, 25.72], [-5.13, -0.35, 25.63], [-5.14, -0.34, 22.59], [-5.13, 2.66, 22.51], [-5.14, 2.73, 18.92], [-5.14, -0.29, 19.58], [-14.5, 2.65, 28.63], [-14.5, -0.35, 28.9], [-14.49, -0.35, 25.72], [-14.49, 2.66, 25.63], [-14.48, 2.65, 22.59], [-14.5, -0.35, 22.51], [-14.49, -0.36, 19.1], [-14.51, 2.63, 19.58], [-11.38, -0.35, 28.63], [-11.38, 2.66, 28.9], [-11.37, 2.65, 25.72], [-11.37, -0.35, 25.63], [-11.39, -0.35, 22.59], [-11.37, 2.65, 22.51], [-11.39, 2.63, 19.12], [-11.37, -0.38, 19.59]], "largest_force_eV_per_A": 0.061}, "notes_on_the_results": {"warnings": ["YSb has few states at its Fermi level, which its faces, strain or doping can therefore move, and it's calculated without spin–orbit coupling."]}, "run_times": ["structure search with the learned potential PET-MAD and D3 (94 atoms): 105 s on 16 vCPUs (AMD EPYC).", "r²SCAN+rVV10 relaxation of a slab in our DFT code, 3 runs (40 to 94 atoms): 20 to 264 s each on 16 vCPUs (AMD EPYC, Intel Xeon).", "r²SCAN+rVV10 single point of a slab in our DFT code (94 atoms): 304 s on 60 vCPUs (AMD EPYC).", "r²SCAN+rVV10 single point of a slab in our DFT code, 2 runs (40 to 54 atoms): 64 to 71 s each on 16 vCPUs (AMD EPYC)."]}